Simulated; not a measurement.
{"formula": "Ga2TeS2", "space_group": "I4_1md", "property": "relaxed structure and formation energy", "method": {"name": "r²SCAN+rVV10", "program": "dft", "known_error": "On compounds with a large volume per atom in our tests, it missed measured formation enthalpies by 0.06 eV per atom and volumes by 1.7% on average. Its competing phases and elements may have used any of our builds. Put on one zero, their energies agreed within 0.13 meV per atom in nine of ten, but about one magnetic run in fifty ended in another state."}, "notes": ["A learned potential took the relaxation's first steps, and DFT finished it. No distortion of lower symmetry was looked for, except any that an order of spins or orbitals brings, so the crystal may be unstable against one.", "The values with spin–orbit coupling rest on a further run, with no atom moved. All the others leave it out.", "The hull is built from a list of measured and predicted phases of these elements, in the same method. Most of those were relaxed by a learned potential and then loosely by DFT, which in a few left the potential's cell as it was.", "The formation energy is relative to α-Ga, trigonal Te and orthorhombic S₈.", "Our list of phases has no other structure of this formula, so none was compared.", "The gap in r²SCAN+rVV10 is typically 20 to 30% too narrow, by our tests.", "With spin–orbit coupling a gap in r²SCAN+rVV10 is usually too narrow, so it needn't be nearer the real one than the gap without."], "values": {"formation_energy_eV_per_atom": -0.69, "energy_above_hull_meV_per_atom": 0, "cohesive_energy_eV_per_atom": 3.63, "band_gap_eV": 2.44, "gap_is_direct": false, "least_direct_gap_eV": 2.56, "density_g_per_cm3": 4.34, "volume_Å3_per_atom": 25.35, "magnetic_order": "none", "formation_energy_with_spin_orbit_eV_per_atom": -0.687, "band_gap_with_spin_orbit_eV": 2.32, "least_direct_gap_with_spin_orbit_eV": 2.39, "dimensions_of_bonding": 3, "is_polar": true, "nearest_neighbours_Å": {"Ga–S": 2.29, "Ga–Te": 2.56}, "neighbours": {"Ga": "3 S (1 at 2.29 and 2 at 2.34 Å) and 1 Te at 2.56 Å [GaS₃Te tetrahedron, angles 94 to 123°]", "Te": "2 Ga at 2.56 Å (100° apart)", "S": "3 Ga (1 at 2.29 and 2 at 2.34 Å)"}, "shortest_distances_of_other_pairs_Å": {"Ga–Ga": 3.15}, "lowest_mixture_of_other_formulas": [{"formula": "Ga2S3", "space_group": "Cc", "share_of_atoms": 0.667, "formation_energy_eV_per_atom": -0.816, "structure_is_from": "the Materials Project"}, {"formula": "Ga2Te3", "space_group": "Cc", "share_of_atoms": 0.333, "formation_energy_eV_per_atom": -0.382, "structure_is_from": "the Materials Project"}], "energy_above_that_mixture_meV_per_atom": -18}, "structure": {"cell": {"a": 7.079, "c": 10.117}, "sites": [["Ga", "8b", 0, 0.2222, 0], ["Te", "4a", 0, 0, 0.5883], ["S", "8b", 0, 0.2579, 0.2248]], "relaxed_in": "r²SCAN+rVV10", "before_relaxation": {"source": "a calculated one from the Materials Project", "space_group": "I4_1md", "cell": {"a": 7.144, "c": 10.194}, "sites": [["Ga", "8b", 0, 0.222, 0], ["Te", "4a", 0, 0, 0.5908], ["S", "8b", 0, 0.2607, 0.2238]]}}, "notes_on_the_results": {"notes": ["Through its 1 Te and 3 S, Ga shares an edge with 1 Ga, and corners with 5 Ga (Ga–S/Te–Ga 100 to 101°).", "The relaxed crystal is itself among the listed phases, one from the Materials Project, and the Materials Project or the COD lists a sample in its space group.", "No moments survive from a start with parallel spins.", "The band gap is indirect, from a point near k = (0.33, 0.33, 0) to the zone-boundary point k = (0.5, 0, 0.5). The least direct gap lies at Γ. Here k is in the reciprocal axes of the conventional cell."]}, "run_times": {"relaxation_and_ground_state": ["r²SCAN+rVV10 single point, 3 runs (10 atoms): from 10 s (3×3×3 k-mesh) to 12 s (75 k-points, spin-polarised) on 4 vCPUs, summing to 33 s.", "r²SCAN+rVV10 relaxation (10 atoms, 75 k-points, 6 steps): 24 s on 4 vCPUs (Intel Xeon Platinum 8259CL).", "r²SCAN+rVV10 single point with band energies, 3 runs (10 atoms, 75 k-points): from 11 s (bands at 43 k-points) to 16 s (bands at 31 k-points) on 4 vCPUs, summing to 38 s.", "r²SCAN+rVV10+SOC single point with band energies (10 atoms, 3×3×3 k-mesh, bands at 9 k-points): 14 s on 4 vCPUs (AMD EPYC 9R45).", "r²SCAN+rVV10+SOC single point with band energies (10 atoms, 3×3×3 k-mesh, with a search for the band edges over many further k-points): 8 s on 16 vCPUs (AMD EPYC).", "Together these used 9.4 vCPU-minutes."]}}